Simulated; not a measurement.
{"formula": "ZnGa2Al", "space_group": "P4/mmm", "property": "relaxed structure and formation energy", "method": {"name": "r²SCAN", "program": "dft", "known_error": "On alloys and other crystals with few anions or none in our tests, it missed measured formation enthalpies by 0.05 eV per atom and volumes by 1.5% on average. Its competing phases and elements may have used any of our builds. Put on one zero, their energies agreed within 0.13 meV per atom in nine of ten, but about one magnetic run in fifty ended in another state."}, "notes": ["A learned potential took the relaxation's first steps, and DFT finished it. No distortion of lower symmetry was looked for, except any that an order of spins or orbitals brings, so the crystal may be unstable against one.", "The hull is built from a list of measured and predicted phases of these elements, in the same method. Most of those were relaxed by a learned potential and then loosely by DFT, which in a few left the potential's cell as it was.", "The states at the Fermi level are averaged over about 0.1 eV.", "The formation energy is relative to hcp Zn, α-Ga and fcc Al.", "Our list of phases has no other structure of this formula, so none was compared."], "caution": "Some of these results are doubtful; see the notes after them.", "values": {"formation_energy_eV_per_atom": 0.101, "energy_above_hull_meV_per_atom": 101, "cohesive_energy_eV_per_atom": 2.58, "band_gap_eV": 0.0, "states_at_fermi_level_per_eV_per_atom": 0.34, "unenhanced_sommerfeld_coefficient_mJ_per_K2_per_mol_of_atoms": 0.81, "density_g_per_cm3": 5.93, "volume_Å3_per_atom": 16.24, "magnetic_order": "none", "dimensions_of_bonding": 3, "is_polar": false, "nearest_neighbours_Å": {"Zn–Ga": 2.81, "Ga–Al": 2.84}, "neighbours": {"Zn": "8 Ga at 2.81 Å and 4 Zn at 2.88 Å [cuboctahedron]", "Ga": "4 Zn at 2.81 Å, 4 Al at 2.84 Å and 4 Ga at 2.88 Å [cuboctahedron]", "Al": "8 Ga at 2.84 Å and 4 Al at 2.88 Å [cuboctahedron]"}, "shortest_distances_of_other_pairs_Å": {"Zn–Al": 3.92}, "lowest_mixture_of_other_formulas": [{"formula": "Ga", "share_of_atoms": 0.5}, {"formula": "Al", "share_of_atoms": 0.25}, {"formula": "Zn", "share_of_atoms": 0.25}], "energy_above_that_mixture_meV_per_atom": 101}, "structure": {"cell": {"a": 2.878, "c": 7.84}, "sites": [["Zn", "1a", 0, 0, 0], ["Ga", "2h", 0.5, 0.5, 0.2469], ["Al", "1b", 0, 0, 0.5]], "relaxed_in": "r²SCAN", "before_relaxation": {"source": "a calculated one from the Alexandria database", "space_group": "P4/mmm", "cell": {"a": 2.851, "c": 8.472}, "sites": [["Zn", "1a", 0, 0, 0], ["Ga", "2h", 0.5, 0.5, 0.2427], ["Al", "1b", 0, 0, 0.5]]}}, "notes_on_the_results": {"notes": ["In a separate calculation of its elastic constants at 0 K, a strain lowered the structure's energy, so it came out mechanically unstable. These values are for it undistorted.", "No lower state came from starting with parallel or opposed spins."]}, "run_times": {"relaxation_and_ground_state": ["The learned potential PET-MAD, first guess at the structure, which DFT may not use (4 atoms): 12 s on 4 vCPUs (AMD EPYC).", "r²SCAN single point, 10 runs: from 4 s (4 atoms, 432 k-points, light settings) to 9 s (8 atoms, 288 k-points, spin-polarised, light settings) on 4 vCPUs (AMD EPYC), summing to 60 s.", "r²SCAN relaxation (4 atoms, 588 k-points, 6 steps): 9 s on 4 vCPUs (AMD EPYC).", "r²SCAN relaxation (4 atoms, 3,072 k-points, 6 steps): 8 s on 16 vCPUs (AMD EPYC).", "r²SCAN single point with band energies (4 atoms, 726 k-points, bands at 288 k-points): 7 s on 4 vCPUs (AMD EPYC).", "Together these used 8.0 vCPU-minutes."]}}